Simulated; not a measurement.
{"formula": "RuAs2", "space_group": "Pnnm", "property": "relaxed structure and ground state", "method": {"name": "PBEsol", "program": "VASP 6.6.1", "in_general": "The crystal is relaxed with density functional theory in VASP, a plane-wave PAW code, using PBEsol, a GGA functional, with spin. DFT starts from a learned potential's guess (PET-MAD or PET-OMat) where that lies near the starting structure, and from the starting structure too where the guess goes far. A few collinear magnetic orders are tried wherever a moment survives, and the relaxation keeps the starting symmetry unless such an order lowers it. All this is at 0 K, for perfectly ordered crystals, without zero-point energy, spin–orbit coupling, a Hubbard U or long-range dispersion forces. VASP gives the energies, forces and stresses, and our own optimiser moves the atoms and the cell, with the stress corrected for the finite cutoff."}, "values": {"volume_Å3_per_atom": 16.56, "density_g_per_cm3": 8.39, "formation_energy_eV_per_atom": -0.42, "band_gap_eV": 0.44, "least_direct_gap_eV": 0.8, "magnetic_order": "none"}, "structure": {"cell": {"a": 5.429, "b": 6.168, "c": 2.967}, "sites": [["Ru", "2a", 0, 0, 0], ["As", "4g", 0.1706, 0.365, 0]], "relaxed_in": "PBEsol", "starting_structure": "a measured one from the Crystallography Open Database", "before_relaxation": {"space_group": "Pnnm", "cell": {"a": 5.428, "b": 6.183, "c": 2.968}, "sites": [["Ru", "2a", 0, 0, 0], ["As", "4g", 0.17, 0.3666, 0]]}}, "measured": ["Measured at an unlisted temperature: a = 5.428 Å, b = 6.183 Å and c = 2.968 Å (Acta Chemica Scandinavica A 31, 253, 1977; COD 9009914). The relaxed volume is 0.3% smaller. In the measured cell, the relaxed fractional coordinates put every atom within 0.01 Å of its measured place."], "notes_on_the_results": {"notes": ["Relaxed RuAs₂: space group Pnnm, 6 atoms in the primitive cell, 16.56 Å³ per atom, 8.39 g/cm³", "Neighbours: Ru has 6 As (2 at 2.43 and 4 at 2.47 Å) and 2 Ru at 2.97 Å [RuAs₆ octahedron, angles 74 to 106°]. As has 3 Ru (1 at 2.43 and 2 at 2.47 Å) and 1 As at 2.49 Å.", "Formation energy: −0.420 eV per atom, from hcp Ru (space group P6_3/mmc) and grey As (space group R-3m).", "Magnetism: no moments survive from a start with parallel spins.", "Band gap (PBEsol): 0.44 eV, indirect, from a point near k = (0.5, 0.5, 0.16) to a point near k = (0, 0, 0.25). The least direct gap is 0.80 eV, at a point near k = (0, 0.25, 0.26). Here k is in the reciprocal axes of the conventional cell."]}, "run_times": {"this_calculation": ["VASP, PBEsol single point, 3 runs (6 atoms): from 18 s (54 k-points, spin-polarised, light settings) to 35 s (216 k-points) on 16 vCPUs (AMD EPYC), summing to 85 s.", "The learned potential PET-OMat, finite-difference Hessian to precondition DFT's relaxation (6 atoms): 8 s on 4 vCPUs (Intel Xeon).", "VASP, PBEsol relaxation (6 atoms, 108 k-points, 4 steps): 47 s on 16 vCPUs (AMD EPYC).", "VASP, PBEsol single point with band energies (6 atoms, 216 k-points, bands at 313 k-points): 2.3 min on 16 vCPUs (AMD EPYC).", "Together these used 73 vCPU-minutes."]}}